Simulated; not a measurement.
{"formula": "Ca2YIn2", "space_group": "P4/mbm", "property": "plasma frequency and Fermi velocity", "method": {"name": "r²SCAN", "program": "The DFT code and BoltzTraP2 26.3.1", "known_error": "In our tests on 28 metals, its plasma frequencies missed the measured ones by 13% in the median and were mostly too high, most of all in the magnets Fe and FeSn, at 1.7 and 2.6 times the measured."}, "notes": ["BoltzTraP2 interpolated the bands from 195 irreducible k-points. The sums over the Fermi surface are at 300 K, without spin–orbit coupling. The plasma frequency is Drude's, unscreened. All electrons are taken to have one mean free path λ, which isn't calculated. Correlations that make electrons heavier are left out.", "These are the figures of the magnetic order that is given, and can change much with that order."], "caution": "Some of these results are doubtful; see the notes after them.", "structure": {"cell": {"a": 8.628, "c": 4.106}, "sites": [["Ca", "4g", 0.1699, 0.6699, 0], ["Y", "2b", 0, 0, 0.5], ["In", "4h", 0.3718, 0.8718, 0.5]], "relaxed_in": "r²SCAN", "starting_structure": "a calculated one from the Alexandria database"}, "values": {"plasma_frequency_eV": 3.24, "rms_fermi_velocity_1e5_m_per_s": 5.08, "resistivity_times_mean_free_path_1e-16_ohm_m2": 28.8, "lowest_plasma_frequency_eV": 1.47, "highest_plasma_frequency_eV": 5.22, "resistivity_times_mean_free_path_along_best_axis_1e-16_ohm_m2": 12.8, "resistivity_times_mean_free_path_along_worst_axis_1e-16_ohm_m2": 77.3, "spin_polarisation_of_current_percent": -17}, "ground_state": {"method": "r²SCAN", "program": "dft", "energy_above_hull_meV_per_atom": 99, "magnetic_order": "ferromagnetic", "kind_of_order_is_decided_in_this_method": false}, "notes_on_the_results": {"notes": ["The plasma frequency is 1.47 eV in the ab plane and 5.22 along c, with a root mean square of 3.24.", "The resistivity times λ is 77.3 × 10⁻¹⁶ Ω m² in the ab plane and 12.8 along c, with a harmonic mean of 28.8.", "The mean plasma frequency is 2.09 eV for the majority spin and 2.48 eV for the minority spin, which add in squares. In these sums the two spins have 0.31 and 0.17 states per eV and atom, with root-mean-square velocities of 4.10 and 6.47 × 10⁵ m/s. With one relaxation time, the current's spin polarisation is 17%, in favour of the minority spin.", "Its free electrons move almost only along one direction. Such a metal often opens a gap by a Peierls distortion, which needs a larger cell or less symmetry than the relaxation allows.", "The remaining notes are on the crystal's structure and ground state.", "The magnetic order is undecided, since the lowest states are too close to rank with confidence. DFT often gives a metal weak moments that the real one lacks, so this one's may not be real."]}, "run_times": {"this_property": ["r²SCAN single point with band energies, 8 runs (10 atoms, 288 k-points, spin-polarised): from 30 s (bands at 195 k-points) to 76 s (bands at 90 k-points) on 16 vCPUs (Intel Xeon), summing to 6.2 min.", "BoltzTraP2, band interpolation and Boltzmann transport, 3 runs (10 atoms, 18 bands): from 5 s (40 irreducible k-points) to 9 s (195 irreducible k-points) on 4 vCPUs (Intel Xeon), summing to 19 s.", "Together these used 1.7 vCPU-hours."]}}